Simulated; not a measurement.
{"formula": "NiAu6Zn3", "space_group": "P2_1/m", "property": "electric field gradients and quadrupole couplings", "method": {"name": "r²SCAN", "program": "our DFT code", "known_error": "These runs use's own PAW data, which differ from the ground state's."}, "notes": ["The gradients are for atoms at rest. Vzz is the tensor's principal value of largest size. A coupling is the size of eQVzz/h, for the isotope's tabulated quadrupole moment Q (Stone, IAEA, INDC(NDS)-0833, 2021). A site's number counts its element's sites in the structure's order.", "Spin–orbit coupling is left out, which can move the gradients at and beside Au. In our tests it moved some heavy elements' by next to nothing, and Bi's in Bi₂Se₃ by over half."], "caution": "Some of these results are doubtful; see the notes after them.", "structure": {"cell": {"a": 7.468, "b": 4.551, "c": 9.882, "beta": 110.79}, "sites": [["Ni", "2e", 0.1094, 0.25, 0.0718], ["Au", "2e", 0.1009, 0.25, 0.5768], ["Au", "2e", 0.2846, 0.25, 0.3605], ["Au", "2e", 0.5023, 0.25, 0.6624], ["Au", "2e", 0.5141, 0.25, 0.1707], ["Au", "2e", 0.7276, 0.25, 0.9793], ["Au", "2e", 0.9338, 0.25, 0.7927], ["Zn", "2e", 0.3169, 0.25, 0.8821], ["Zn", "2e", 0.7041, 0.25, 0.4748], ["Zn", "2e", 0.9053, 0.25, 0.2653]], "relaxed_in": "r²SCAN", "starting_structure": "a calculated one from the Alexandria database"}, "values": {"sites": {"Ni": {"Vzz_1e21_V_per_m2": 1.01, "asymmetry": 0.92, "isotope": "61Ni", "quadrupole_coupling_size_MHz": 3.96, "highest_NQR_line_MHz": 2.24}, "Au1": {"Vzz_1e21_V_per_m2": -6.11, "asymmetry": 0.03, "Vzz_axis": "at 39° to its shortest bond (to Zn)", "isotope": "197Au", "quadrupole_coupling_size_MHz": 80.8, "highest_NQR_line_MHz": 40.4}, "Au2": {"Vzz_1e21_V_per_m2": -5.58, "asymmetry": 0.65, "Vzz_axis": "along its bonds to Au and Ni", "isotope": "197Au", "quadrupole_coupling_size_MHz": 73.9, "highest_NQR_line_MHz": 39.4}, "Au3": {"Vzz_1e21_V_per_m2": 3.89, "asymmetry": 0.01, "Vzz_axis": "towards a neighbouring Zn", "isotope": "197Au", "quadrupole_coupling_size_MHz": 51.5, "highest_NQR_line_MHz": 25.7}, "Au4": {"Vzz_1e21_V_per_m2": -6.01, "asymmetry": 0.84, "Vzz_axis": "at 76° to its shortest bond (to Zn)", "isotope": "197Au", "quadrupole_coupling_size_MHz": 79.6, "highest_NQR_line_MHz": 44.2}, "Au5": {"Vzz_1e21_V_per_m2": -7.23, "asymmetry": 0.73, "Vzz_axis": "towards a neighbouring Au", "isotope": "197Au", "quadrupole_coupling_size_MHz": 95.6, "highest_NQR_line_MHz": 51.9}, "Au6": {"Vzz_1e21_V_per_m2": 6.88, "asymmetry": 0.87, "Vzz_axis": "at 46° to its shortest bond (to Ni)", "isotope": "197Au", "quadrupole_coupling_size_MHz": 91.0, "highest_NQR_line_MHz": 50.9}, "Zn1": {"Vzz_1e21_V_per_m2": 0.94, "asymmetry": 0.06, "isotope": "67Zn", "quadrupole_coupling_size_MHz": 2.76, "highest_NQR_line_MHz": 0.829}, "Zn2": {"Vzz_1e21_V_per_m2": -1.09, "asymmetry": 0.53, "isotope": "67Zn", "quadrupole_coupling_size_MHz": 3.2, "highest_NQR_line_MHz": 0.916}, "Zn3": {"Vzz_1e21_V_per_m2": -1.17, "asymmetry": 0.18, "isotope": "67Zn", "quadrupole_coupling_size_MHz": 3.45, "highest_NQR_line_MHz": 1.03}}}, "ground_state": {"method": "r²SCAN", "program": "our DFT code", "energy_above_hull_meV_per_atom": 54, "magnetic_order": "none"}, "notes_on_the_results": {"notes": ["At Au1, a coarser mesh of k-points changes the gradient by 10%.", "At Au2, a coarser mesh of k-points changes the gradient by 8%.", "At Au3, a coarser mesh of k-points changes the gradient by 11%.", "At Au4, a coarser mesh of k-points changes the gradient by 8%.", "At Au5, a coarser mesh of k-points changes the gradient by 6%.", "At Au6, a coarser mesh of k-points changes the gradient by 6%.", "By Löwdin's projections in our DFT code, Au1's d orbitals hold 9.78 electrons, and dxy + dx²−y² − (dxz + dyz)/2 − dz² is 0.00, with z along the axis of Vzz; Au5's d orbitals hold 9.76 electrons, and dxy + dx²−y² − (dxz + dyz)/2 − dz² is +0.01, with z along the axis of Vzz; Au6's d orbitals hold 9.75 electrons, and dxy + dx²−y² − (dxz + dyz)/2 − dz² is −0.01, with z along the axis of Vzz. These counts move charge from anions to cations, so they compare only between sites with like neighbours, and to about 0.03 electron. A positive imbalance makes Vzz more positive, but uneven p orbitals, which aren't counted, often outweigh it.", "The gradient at Au1, Au2, Au3, Au4, Au5 and Au6 is less sure than the known error says. Those of linear gold(I) were 11 to 38% too small, and those of square-planar gold(III) up to 1.9 mm/s off, most of all where the measured one is near zero.", "The gradient at Ni is less sure than the known error says. In our repeats of gradients over 0.3 × 10²¹ V/m² that passed our other checks, our DFT code's and VASP's sizes differed by over a quarter at 17 of 48 sites of Ni, against 4% of the sites of most other elements.", "At Ni, Zn1, Zn2 and Zn3, a coarser mesh of k-points may change the gradient by up to a quarter, or by 0.04 × 10²¹ V/m² where it is small.", "Where the asymmetry is near 1, Vzz's sign and axis say little."]}, "run_times": {"this_property": ["Our DFT code, r²SCAN single point with electric field gradients (20 atoms, 630 k-points): 81 s on 16 vCPUs (Intel Xeon).", "Our DFT code, r²SCAN single point with electric field gradients on a coarser k-mesh as a check (20 atoms, 280 k-points): 5.5 min on 4 vCPUs (Intel Xeon).", "Our DFT code, r²SCAN single point (20 atoms, 288 k-points): 74 s on 16 vCPUs (Intel Xeon).", "Together these used 63 vCPU-minutes."]}}